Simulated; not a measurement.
{"formula": "LaPt2Zn4", "space_group": "P4_2/mnm", "property": "electric field gradients and quadrupole couplings", "method": {"name": "r²SCAN", "program": "dft", "known_error": "These runs use's own PAW data, which differ from the ground state's."}, "notes": ["The gradients are for atoms at rest. Vzz is the tensor's principal value of largest size. A coupling is the size of eQVzz/h, for the isotope's tabulated quadrupole moment Q (Stone, IAEA, INDC(NDS)-0833, 2021).", "Spin–orbit coupling is left out, which can move the gradients at and beside Pt. In our tests it moved some heavy elements' by next to nothing, and Bi's in Bi₂Se₃ by over half.", "We haven't compared a gradient at Pt with measurement, so the known error doesn't cover it."], "caution": "Some of these results are doubtful; see the notes after them.", "structure": {"cell": {"a": 7.629, "c": 4.227}, "sites": [["La", "2a", 0, 0, 0], ["Pt", "4f", 0.2792, 0.2792, 0], ["Zn", "8i", 0.1485, 0.592, 0]], "relaxed_in": "r²SCAN", "starting_structure": "a calculated one from the Alexandria database"}, "values": {"sites": {"La": {"Vzz_1e21_V_per_m2": -8.63, "asymmetry": 0.06, "isotope": "139La", "quadrupole_coupling_size_MHz": 43.0, "highest_NQR_line_MHz": 9.21}, "Pt": {"Vzz_1e21_V_per_m2": 34.5, "asymmetry": 0.09, "Vzz_axis": "at right angles to c"}, "Zn": {"Vzz_1e21_V_per_m2": 6.46, "asymmetry": 0.29, "isotope": "67Zn", "quadrupole_coupling_size_MHz": 19.0, "highest_NQR_line_MHz": 5.62}}}, "ground_state": {"method": "r²SCAN", "program": "dft", "energy_above_hull_meV_per_atom": 0, "magnetic_order": "none"}, "notes_on_the_results": {"notes": ["Among the atoms of Pt, Vzz lies along 2 different directions.", "By Löwdin's projections in the DFT code, Pt's d orbitals hold 9.26 electrons, and dxy + dx²−y² − (dxz + dyz)/2 − dz² is +0.02, with z along the axis of Vzz. These counts move charge from anions to cations, so they compare only between sites with like neighbours, and to about 0.03 electron. A positive imbalance makes Vzz more positive, but uneven p orbitals, which aren't counted, often outweigh it.", "The gradient at Pt is what is left of large parts that cancel.", "At La and Zn, a coarser mesh of k-points may change the gradient by up to a quarter, or by 0.04 × 10²¹ V/m² where it is small."]}, "run_times": {"this_property": ["r²SCAN single point with electric field gradients (14 atoms, 720 k-points): 72 s on 4 vCPUs (Intel Xeon).", "r²SCAN single point with electric field gradients on a coarser k-mesh as a check (14 atoms, 350 k-points): 23 s on 4 vCPUs (Intel Xeon).", "r²SCAN single point (14 atoms, 350 k-points): 46 s on 4 vCPUs (AMD EPYC).", "Together these used 9.4 vCPU-minutes."]}}